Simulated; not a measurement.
{"material": "amorphous Sr₀.₇La₀.₃O₀.₇N₀.₃ on monolayer WS₂", "family": "amorphous insulators on monolayer channels", "design": {"channel": "WS2", "host": "Sr", "guest": "La", "share": 0.3, "nitrogen": 0.3}, "what": "one cell of amorphous Sr₀.₇La₀.₃O₀.₇N₀.₃", "formula": "La15Sr35N15O35", "method": "Quenched from the melt with the learned potential PET-MAD, which also gave the vibrations, and relaxed with its cell in r²SCAN (our DFT code). The gap with vibrations is from one snapshot, so its difference from the gap at rest is noisy. A gap is at Γ. It passes over one filled level for every 20 anions, and up to as many empty ones that are spread over fewer than ten atoms. The optical permittivity is from r²SCAN in VASP.", "check_against_measurements": {"summary": "This method failed its check, against 20 barriers for holes by photoemission on MoS₂ and WS₂ of one or more layers. A change of insulator was 1.31 eV off (root mean square), where 0.5 was allowed and predicting no change gives 1.28. The values were 1.0 eV off, and the worst, one each of TiO₂ and ZnO, 2.5 eV. Three changes of channel on silica were 0.95 eV off, against 0.57. Six conduction edges by internal photoemission were from 0.4 eV too low to 1.4 eV too high. These figures are from before hydrogen was tethered to the anions in the melt. The channel's gap, which the barrier for electrons subtracts, is unchecked, as are the density, the permittivity and the bonds.", "properties": {}}, "caveats": ["By our own rule, a cell is partly crystallised if its cations' strongest Bragg peak is over half a perfect crystal's. Glassy ones have 0.15 to 0.4 of it, and some lie between.", "The hybrid's gaps of these glasses can miss those of real films by about 2 eV either way. Silica's is 9.9 eV against a measured 8.9 (Afanas'ev and Stesmans, 2000)."], "quench_ps": 13.8, "partly_crystallised": false, "density_g_cm3": 4.417, "optical_permittivity_zz": 4.297, "gap_ev": {"r2scan": 1.036, "hse06": 1.623, "dielectric_dependent_pbe0": 2.215, "dielectric_dependent_pbe0_with_vibrations": 1.94}, "cations": {"La": {"anions_around": 4.8, "median_bond_angstrom": 2.429}, "Sr": {"anions_around": 4.686, "median_bond_angstrom": 2.532}}, "largest_force_left_ev_angstrom": 0.045, "structure_from_learned_potential": {"lattice_angstrom": [[13.034, 0.0, 0.0], [0.0, 13.034, 0.0], [0.0, 0.0, 13.034]], "sites_fractional": [["Sr", 0.4558, 0.8425, 0.7947], ["Sr", 0.9341, 0.3251, 0.5908], ["N", 0.0454, 0.1732, 0.5927], ["O", 0.4642, 0.4876, 0.8384], ["Sr", 0.2194, 0.2919, 0.9558], ["Sr", 0.358, 0.1482, 0.4719], ["N", 0.9789, 0.9348, 0.4517], ["Sr", 0.3699, 0.0418, 0.0394], ["O", 0.6479, 0.5581, 0.3951], ["O", 0.4046, 0.5083, 0.3387], ["La", 0.0601, 0.9736, 0.2873], ["N", 0.6143, 0.4593, 0.6234], ["Sr", 0.1433, 0.0003, 0.545], ["O", 0.345, 0.2817, 0.8233], ["N", 0.6017, 0.2397, 0.8272], ["La", 0.4257, 0.6105, 0.9883], ["La", 0.3294, 0.3947, 0.2085], ["Sr", 0.042, 0.7513, 0.3946], ["N", 0.8586, 0.0712, 0.9487], ["Sr", 0.581, 0.47, 0.255], ["O", 0.3349, 0.232, 0.0965], ["O", 0.2202, 0.0051, 0.1377], ["Sr", 0.9238, 0.7439, 0.1224], ["La", 0.1918, 0.0035, 0.7944], ["N", 0.8842, 0.372, 0.7679], ["O", 0.3276, 0.4549, 0.0254], ["Sr", 0.3261, 0.9287, 0.2923], ["O", 0.5052, 0.1906, 0.5801], ["O", 0.1302, 0.4579, 0.8926], ["Sr", 0.8604, 0.0657, 0.1414], ["Sr", 0.4357, 0.114, 0.7566], ["N", 0.647, 0.8491, 0.3105], ["La", 0.1276, 0.7376, 0.8315], ["N", 0.757, 0.5472, 0.8655], ["N", 0.2889, 0.6691, 0.7847], ["N", 0.7449, 0.075, 0.2944], ["Sr", 0.761, 0.691, 0.3645], ["O", 0.0958, 0.9036, 0.9131], ["O", 0.9951, 0.6604, 0.7496], ["Sr", 0.9498, 0.7936, 0.6256], ["Sr", 0.2607, 0.7225, 0.5985], ["La", 0.6894, 0.6611, 0.982], ["La", 0.7081, 0.3934, 0.7894], ["N", 0.1854, 0.485, 0.2194], ["O", 0.667, 0.3322, 0.3505], ["O", 0.5179, 0.7562, 0.6196], ["Sr", 0.1956, 0.2459, 0.6967], ["O", 0.3511, 0.9823, 0.866], ["Sr", 0.9495, 0.2023, 0.8382], ["Sr", 0.0874, 0.2228, 0.409], ["O", 0.9605, 0.3591, 0.4086], ["O", 0.8643, 0.924, 0.7227], ["Sr", 0.834, 0.2467, 0.3308], ["Sr", 0.5002, 0.6153, 0.4778], ["O", 0.4095, 0.7615, 0.3765], ["O", 0.587, 0.9871, 0.765], ["Sr", 0.4702, 0.3471, 0.6758], ["Sr", 0.1706, 0.8275, 0.0864], ["La", 0.287, 0.4899, 0.7935], ["O", 0.1728, 0.8129, 0.2786], ["O", 0.546, 0.716, 0.8911], ["Sr", 0.6596, 0.1404, 0.6599], ["La", 0.2733, 0.6542, 0.2988], ["O", 0.8015, 0.7957, 0.9932], ["O", 0.2128, 0.0569, 0.38], ["Sr", 0.6954, 0.8638, 0.6643], ["O", 0.1422, 0.849, 0.6688], ["La", 0.5932, 0.9956, 0.229], ["Sr", 0.2633, 0.4461, 0.4614], ["O", 0.2913, 0.6785, 0.101], ["Sr", 0.5675, 0.6087, 0.739], ["O", 0.2685, 0.2875, 0.3597], ["O", 0.2824, 0.089, 0.6444], ["Sr", 0.0707, 0.056, 0.0304], ["Sr", 0.62, 0.1644, 0.4265], ["O", 0.4771, 0.0378, 0.3679], ["N", 0.98, 0.9186, 0.1402], ["La", 0.7917, 0.9328, 0.4018], ["N", 0.5596, 0.5929, 0.1046], ["Sr", 0.217, 0.1674, 0.2223], ["O", 0.0595, 0.683, 0.0039], ["O", 0.7957, 0.7805, 0.5193], ["O", 0.4516, 0.9166, 0.1497], ["O", 0.926, 0.6558, 0.2912], ["O", 0.7774, 0.2345, 0.5333], ["Sr", 0.8942, 0.0597, 0.5856], ["La", 0.9408, 0.5225, 0.8434], ["Sr", 0.5108, 0.7486, 0.2116], ["La", 0.1678, 0.5489, 0.0506], ["O", 0.2928, 0.4078, 0.6335], ["La", 0.7162, 0.4233, 0.4941], ["Sr", 0.6688, 0.0825, 0.9071], ["O", 0.0212, 0.1489, 0.2352], ["N", 0.1285, 0.1488, 0.8719], ["Sr", 0.4713, 0.3324, 0.9456], ["Sr", 0.0289, 0.5067, 0.3285], ["La", 0.9001, 0.908, 0.9018], ["O", 0.6901, 0.9982, 0.5335], ["Sr", 0.5288, 0.8831, 0.4703], ["N", 0.1753, 0.6214, 0.4447]]}, "structure_after_r2scan": {"lattice_angstrom": [[13.086, 0.34, -0.024], [0.34, 13.114, 0.025], [-0.024, 0.025, 12.98]], "sites_fractional": [["Sr", 0.4626, 0.8479, 0.7924], ["Sr", 0.9293, 0.3235, 0.5898], ["N", 0.0443, 0.1722, 0.5955], ["O", 0.4636, 0.4812, 0.838], ["Sr", 0.2176, 0.2932, 0.958], ["Sr", 0.3577, 0.146, 0.4728], ["N", 0.9825, 0.9358, 0.4541], ["Sr", 0.363, 0.0421, 0.0383], ["O", 0.6477, 0.5599, 0.3923], ["O", 0.4064, 0.5053, 0.3389], ["La", 0.0621, 0.9778, 0.2904], ["N", 0.6049, 0.4601, 0.6195], ["Sr", 0.1456, 0.0006, 0.5467], ["O", 0.3438, 0.2797, 0.8248], ["N", 0.6035, 0.2349, 0.8304], ["La", 0.4263, 0.6067, 0.9893], ["La", 0.3298, 0.3894, 0.2093], ["Sr", 0.0463, 0.7529, 0.3882], ["N", 0.8621, 0.0713, 0.9471], ["Sr", 0.5797, 0.4714, 0.2535], ["O", 0.3322, 0.2274, 0.0995], ["O", 0.2177, 0.0068, 0.139], ["Sr", 0.9177, 0.7515, 0.1223], ["La", 0.1936, 0.0028, 0.7969], ["N", 0.8793, 0.3736, 0.7655], ["O", 0.3285, 0.452, 0.0267], ["Sr", 0.3283, 0.9296, 0.2899], ["O", 0.504, 0.1889, 0.5815], ["O", 0.1264, 0.4624, 0.8932], ["Sr", 0.8595, 0.0674, 0.1417], ["Sr", 0.4349, 0.1142, 0.7571], ["N", 0.6518, 0.8489, 0.3087], ["La", 0.1239, 0.7371, 0.8319], ["N", 0.7542, 0.5491, 0.8644], ["N", 0.2835, 0.6628, 0.7842], ["N", 0.742, 0.0752, 0.2921], ["Sr", 0.7632, 0.6873, 0.3678], ["O", 0.0989, 0.9063, 0.9139], ["O", 0.992, 0.6662, 0.7494], ["Sr", 0.9567, 0.7982, 0.6211], ["Sr", 0.2648, 0.7255, 0.601], ["La", 0.688, 0.6664, 0.9808], ["La", 0.7053, 0.3948, 0.7945], ["N", 0.1826, 0.4775, 0.2155], ["O", 0.6632, 0.3306, 0.3497], ["O", 0.5135, 0.7583, 0.62], ["Sr", 0.1949, 0.2451, 0.6987], ["O", 0.3549, 0.9841, 0.8647], ["Sr", 0.9484, 0.1997, 0.8335], ["Sr", 0.0888, 0.2253, 0.4125], ["O", 0.9558, 0.3626, 0.4087], ["O", 0.8652, 0.9275, 0.7205], ["Sr", 0.8341, 0.2427, 0.3357], ["Sr", 0.4989, 0.6135, 0.4783], ["O", 0.4165, 0.7604, 0.3707], ["O", 0.5915, 0.985, 0.7669], ["Sr", 0.4692, 0.3458, 0.6769], ["Sr", 0.1666, 0.8279, 0.0889], ["La", 0.2831, 0.4863, 0.7938], ["O", 0.1805, 0.8161, 0.2816], ["O", 0.5412, 0.7143, 0.8925], ["Sr", 0.6602, 0.1368, 0.6616], ["La", 0.2813, 0.6569, 0.2991], ["O", 0.795, 0.8045, 0.9878], ["O", 0.2137, 0.0591, 0.3814], ["Sr", 0.7028, 0.8625, 0.6638], ["O", 0.1444, 0.852, 0.6725], ["La", 0.5934, 0.9957, 0.2274], ["Sr", 0.2674, 0.4466, 0.461], ["O", 0.2893, 0.6757, 0.1018], ["Sr", 0.5567, 0.6064, 0.7398], ["O", 0.2659, 0.285, 0.3635], ["O", 0.2845, 0.0865, 0.6443], ["Sr", 0.0675, 0.0566, 0.03], ["Sr", 0.6192, 0.1632, 0.4258], ["O", 0.4789, 0.0346, 0.3663], ["N", 0.9814, 0.919, 0.1459], ["La", 0.7954, 0.9313, 0.4013], ["N", 0.5621, 0.5939, 0.1011], ["Sr", 0.2114, 0.1699, 0.223], ["O", 0.0585, 0.6926, 0.0081], ["O", 0.8018, 0.7798, 0.5188], ["O", 0.4558, 0.9191, 0.1464], ["O", 0.929, 0.6579, 0.2888], ["O", 0.78, 0.2271, 0.5317], ["Sr", 0.8956, 0.062, 0.5836], ["La", 0.9353, 0.5242, 0.8352], ["Sr", 0.5188, 0.7508, 0.2089], ["La", 0.1677, 0.5519, 0.0504], ["O", 0.2884, 0.402, 0.6343], ["La", 0.7101, 0.4193, 0.4938], ["Sr", 0.6724, 0.0749, 0.9083], ["O", 0.0146, 0.1525, 0.2388], ["N", 0.1292, 0.1514, 0.8762], ["Sr", 0.4696, 0.3285, 0.9457], ["Sr", 0.03, 0.505, 0.3276], ["La", 0.9034, 0.9075, 0.8996], ["O", 0.6901, 0.9968, 0.5326], ["Sr", 0.5344, 0.8805, 0.4674], ["N", 0.1845, 0.6265, 0.446]]}, "run_times": ["r²SCAN and HSE06 on the channel in our DFT code, 2 runs (3 to 12 atoms): 22 to 28 s each on 16 vCPUs (AMD EPYC, Intel Xeon).", "melt, quench and vibrations of the glass with PET-MAD, 6 runs (100 atoms): 1,282 to 2,159 s each on 4 vCPUs (AMD EPYC).", "r²SCAN relaxation of the glass in our DFT code, 6 runs (100 atoms): 199 to 1,052 s each on 16 vCPUs (AMD EPYC, Intel Xeon).", "levels of the glass in our DFT code, once with HSE06 and twice with dielectric-dependent PBE0, 6 runs (100 atoms): 358 to 987 s each on 16 vCPUs (AMD EPYC, Intel Xeon).", "melt and quench of the film with PET-MAD, 16 runs (119 atoms): 1,651 to 2,405 s each on 4 vCPUs (AMD EPYC).", "relaxation of the sheet on the film with PET-MAD and D3, 16 runs (155 atoms): 292 to 1,172 s each on 4 vCPUs (AMD EPYC).", "r²SCAN+rVV10 relaxation of the stack in our DFT code, 16 runs (155 atoms): 101 to 219 s each on 16 vCPUs (AMD EPYC, Intel Xeon)."]}